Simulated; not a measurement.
{"material": "amorphous AlN", "defect": "V in place of Al", "method": "These results are calculated by density functional theory, in the hybrid HSE06 unless a key names another functional. The film is modelled by 6 periodic cells, with no surface, which were chosen from 12 for a low energy and a wide gap. First the learned potential PET-MAD-S 1.6 quenched them from the melt at about 100 K/ps, with springs to keep hot anions from pairing. r²SCAN then aged each by keeping whichever of over 100 local disturbances lowered it, and r²SCAN+rVV10 relaxed it to zero stress. Plain r²SCAN then relaxed its atoms once more. Each site is a random Al atom of a cell. The film only relaxes about the defect, and isn't melted or annealed with it, so an impurity that was there during growth may be bonded otherwise. Our plane-wave PAW DFT code relaxed each charge at fixed volume and spin, first in r²SCAN (500 eV) from distorted starts and from the neighbouring charges' structures, and then in HSE06 (450 eV) from the best of those, at the k-point (¼, ¼, ¼), with Γ too for the band edges. Spin–orbit coupling and zero-point motion are left out. Charged cells have Kumagai and Oba's correction, and vertical levels that of Gake et al., both in our own code, with the film's dielectric constants from perturbation theory in r²SCAN, at Γ in one to three of its cells.", "known_error": "In our tests, mostly on vacancies, H and main-group guests in oxides and nitrides, a site's thermodynamic level in HSE06 moved by 0.05 eV in VASP at the same structures (root mean square), by 0.2 in a cell four times as large, and by 0.2 with 60% more starts, which moved a mean of six sites by 0.1. Most hardly moved, and a few by 1 eV or more. Those starts moved HSE06's vertical levels by 0.4 eV, and formation energies in both HSE06 and r²SCAN by 0.2, apart from two sites in Si₃N₄. Where we compared them, HSE06's gaps of such cells lay from about 1.5 eV under measured ones (SiO₂ and AlN) to about 1 over (Nb₂O₅), so whether a level near an edge is in a real film's gap isn't settled.", "check_against_measurements": "We found no measured level of an identified defect in an amorphous nitride. In HSE06, eleven vertical levels in amorphous oxides were 0.9 eV from measured absorption, photoemission and detrapping energies (root mean square), which misses our bar of 0.6, though an absorption also has the attraction that these leave out. The error in a change was 1.2 eV, against 2.1 for predicting none. HSE06's thermodynamic levels in two silicate glasses failed against redox potentials in melts: under 80% of pairs were in order, and changes were worse than predicting none. A melt compensates each charge and these cells don't, and the errors follow the defect's charge, by about 1 eV for each unit.", "definitions": "A level is the Fermi level at which two relaxed charges are equal in energy, whatever barrier lies between them. A vertical level keeps the atoms of its first charge, and has no attraction between electron and hole. Each method's edges are its own highest filled and lowest empty levels of the same cell with nothing added. They can be tail states, and they and the film's own traps can lie on the miscoordinated atoms that a fast quench leaves. U is the level at which a charge gains an electron less that at which it loses one. It is given only at sites where every carrier is on or beside the defect, and the spin on the V changes in both steps with no bond between anions made or broken, so its mean needn't be the difference of the mean levels. A carrier counts as spread if under about half of it lies in a sphere of 15 atoms' volume. So small a cell can't hold a shallow, hydrogen-like state. A state with no unpaired electron is spin-restricted. Each method has its own state of each charge, which is the lowest that it found, except that one with a spread carrier has to be 0.7 eV lower to count, and one with a carrier trapped elsewhere 0.5 eV. Charges that weren't tried can be lower, as the film itself can trap further carriers. A bond is any contact within 0.45 Å of the covalent radii's sum that no third atom bridges at over 80°. Formation energies have the Fermi level at the method's own valence edge, and exchange atoms with bcc V and fcc Al. They leave out what the glass itself gained, where undoing the defect shows a gain. If the V held all the change, its formal valence would be the charge plus 3. An atom's spin or share is that in its Voronoi cell.", "charges_tried": ["+2", "+1", "0", "−1"], "site": "6 of 6", "place_angstrom": [9.34, 6.82, 5.36], "bonds_of_the_Al_that_was_there_in_r2scan": "N at 1.76, N at 1.84, N at 1.93, N at 1.93 Å", "the_host_cells_atoms_by_number_of_bonds_in_r2scan": {"Al": {"4": 51, "5": 3}, "N": {"3": 1, "4": 49, "5": 4}}, "structure_before_relaxing_made_from_the_r2scan_host": {"lattice_angstrom": [[10.345, -0.01, -0.03], [-0.01, 10.449, 0.136], [-0.03, 0.136, 10.866]], "positions_angstrom": {"Al1": [2.64, 5.75, 8.43], "Al2": [3.62, 6.28, 2.15], "Al3": [2.04, 7.48, 6.22], "Al4": [5.3, 8.12, 1.53], "Al5": [7.94, 7.96, 10.66], "Al6": [5.84, 3.14, 5.08], "Al7": [6.92, 2.48, 2.46], "Al8": [7.65, 4.36, 9.12], "Al9": [6.53, 1.86, 7.75], "Al10": [10.36, 9.59, 3.05], "Al11": [4.44, 0.67, 1.73], "Al12": [5.62, 0.11, 3.79], "Al13": [2.45, 4.37, 10.92], "Al14": [2.85, 9.92, 7.93], "Al15": [1.67, 7.42, 3.79], "Al16": [7.8, 7.5, 7.73], "Al17": [8.33, 1.03, 4.96], "Al18": [0.64, 2.03, 5.98], "Al19": [1.8, 2.66, 8.92], "Al20": [5.23, 5.73, 10.55], "Al21": [6.14, 2.59, 10.86], "Al22": [9.36, 6.73, 2.47], "Al23": [0.4, 8.05, 8.86], "Al24": [0.54, 1.56, 3.34], "Al25": [3.15, 2.39, 3.88], "Al26": [5.68, 9.65, 6.61], "Al27": [4.69, 4.04, 8.49], "Al28": [10.06, 10.11, 10.99], "Al29": [8.53, 9.84, 7.49], "Al30": [0.27, 9.4, 5.95], "Al31": [2.78, 9.32, 10.89], "Al32": [9.11, 4.09, 4.35], "Al33": [3.48, 5.15, 5.01], "Al34": [10.17, 5.59, 10.41], "Al35": [7.68, 0.61, 10.3], "Al36": [5.56, 6.44, 7.21], "Al37": [9.65, 2.34, 0.02], "Al38": [3.6, 1.76, 6.74], "Al39": [4.8, 7.65, 4.52], "Al40": [7.97, 4.5, 6.61], "Al41": [4.19, 0.7, 9.64], "Al42": [6.62, 5.7, 3.8], "Al43": [1.18, 4.6, 2.5], "Al44": [5.08, 8.02, 9.23], "Al45": [2.92, 10.09, 4.82], "Al46": [0.63, 4.9, 7.14], "Al47": [1.4, 7.38, 0.96], "Al48": [4.95, 3.97, 2.18], "Al49": [7.71, 8.61, 4.57], "Al50": [1.81, 1.55, 1.06], "Al51": [8.36, 4.76, 1.29], "Al52": [7.67, 10.29, 2.05], "Al53": [9.46, 1.95, 8.0], "N54": [5.98, 4.13, 9.87], "N55": [0.46, 7.91, 2.46], "N56": [3.27, 7.87, 1.24], "N57": [9.7, 2.33, 4.52], "N58": [6.03, 7.5, 10.78], "N59": [3.22, 0.49, 0.4], "N60": [3.07, 8.22, 4.76], "N61": [5.84, 9.87, 2.08], "N62": [0.7, 6.13, 8.79], "N63": [7.28, 4.28, 4.94], "N64": [0.55, 7.65, 5.19], "N65": [1.05, 10.38, 4.45], "N66": [7.84, 1.72, 0.98], "N67": [8.13, 6.94, 3.87], "N68": [2.37, 2.3, 5.52], "N69": [3.87, 0.68, 3.49], "N70": [0.99, 8.83, 10.5], "N71": [4.44, 6.21, 8.76], "N72": [2.98, 4.07, 9.14], "N73": [9.6, 5.1, 5.93], "N74": [1.31, 5.5, 0.75], "N75": [8.6, 8.37, 6.25], "N76": [0.31, 0.53, 1.61], "N77": [4.03, 4.94, 0.94], "N78": [1.45, 8.81, 7.45], "N79": [6.04, 1.22, 9.56], "N80": [8.82, 8.44, 8.93], "N81": [5.07, 6.1, 5.5], "N82": [7.96, 3.04, 7.82], "N83": [8.89, 6.48, 0.65], "N84": [5.23, 2.29, 1.53], "N85": [1.81, 2.74, 2.59], "N86": [3.94, 10.38, 6.47], "N87": [1.17, 2.86, 10.68], "N88": [6.04, 8.19, 7.69], "N89": [8.58, 10.01, 3.69], "N90": [6.69, 1.64, 4.13], "N91": [2.9, 1.29, 8.42], "N92": [3.86, 9.33, 9.39], "N93": [2.34, 5.64, 6.58], "N94": [5.27, 6.83, 2.89], "N95": [7.3, 5.74, 7.82], "N96": [5.13, 2.9, 6.97], "N97": [8.31, 9.46, 0.56], "N98": [9.69, 4.82, 2.73], "N99": [4.41, 3.75, 4.01], "N100": [9.81, 0.56, 6.61], "N101": [7.1, 0.41, 6.77], "N102": [9.38, 1.06, 9.64], "N103": [6.82, 4.38, 2.23], "N104": [5.96, 9.05, 4.88], "N105": [8.92, 4.17, 10.49], "N106": [0.53, 3.06, 7.61], "N107": [2.39, 5.72, 3.46], "V108": [9.34, 6.82, 5.36]}}, "gap_in_hse06_ev": 3.47, "gap_in_r2scan_ev": 2.75, "levels": [{"charges": "+2/+1", "above_valence_edge_in_hse06_ev": 0.89, "below_conduction_edge_in_hse06_ev": 2.58, "above_valence_edge_in_r2scan_ev": 0.64}, {"charges": "+1/0", "above_valence_edge_in_hse06_ev": 1.89, "below_conduction_edge_in_hse06_ev": 1.57, "above_valence_edge_in_r2scan_ev": 1.57}, {"charges": "0/−1", "above_valence_edge_in_hse06_ev": 3.61, "below_conduction_edge_in_hse06_ev": -0.14, "above_valence_edge_in_r2scan_ev": 3.09, "notes_on_hse06": ["Here it lies above the conduction edge, so charge −1 is at best metastable."]}], "vertical_levels": [{"from_charge": "+2", "to_charge": "+1", "above_valence_edge_in_hse06_ev": 1.79, "below_conduction_edge_in_hse06_ev": 1.68}, {"from_charge": "+1", "to_charge": "+2", "above_valence_edge_in_hse06_ev": 0.05, "below_conduction_edge_in_hse06_ev": 3.42}, {"from_charge": "+1", "to_charge": "0", "above_valence_edge_in_hse06_ev": 2.75, "below_conduction_edge_in_hse06_ev": 0.72}, {"from_charge": "0", "to_charge": "+1", "above_valence_edge_in_hse06_ev": 1.06, "below_conduction_edge_in_hse06_ev": 2.41}, {"from_charge": "−1", "to_charge": "0", "above_valence_edge_in_hse06_ev": 2.78, "below_conduction_edge_in_hse06_ev": 0.69}], "u_by_charge_in_hse06_ev": {"+1": 1.01, "0": 1.72}, "states_in_hse06": [{"charge": "+2", "unpaired_electrons": 0, "lowest_of_the_charges_tried_at_fermi_levels": "below 0.89 eV", "formation_energy_in_r2scan_ev": -0.48, "correction_included_in_hse06_ev": 0.96, "bonds_of_the_added_V": "N at 1.68, N at 1.82, N at 1.82, N at 1.85 Å", "unpaired_electrons_tried_in_either_method": [0, 2], "starts": {"HSE06": 1, "r²SCAN": 13}, "largest_force_ev_per_angstrom": 0.012}, {"charge": "+1", "unpaired_electrons": 1, "carriers": "on or beside the defect", "lowest_of_the_charges_tried_at_fermi_levels": "above 0.89 eV and below 1.89 eV", "formation_energy_in_r2scan_ev": 0.17, "correction_included_in_hse06_ev": 0.29, "bonds_of_the_added_V": "N at 1.73, N at 1.86, N at 1.93, N at 1.93 Å", "atoms_with_most_spin": [{"atom": "V108", "spin": 0.9}], "unpaired_electrons_tried_in_either_method": [1], "starts": {"HSE06": 1, "r²SCAN": 6}, "largest_force_ev_per_angstrom": 0.024}, {"charge": "0", "unpaired_electrons": 2, "carriers": "on or beside the defect", "lowest_of_the_charges_tried_at_fermi_levels": "above 1.89 eV", "formation_energy_in_r2scan_ev": 1.73, "bonds_of_the_added_V": "N at 1.81, N at 1.90, N at 2.02, N at 2.06 Å", "atoms_with_most_spin": [{"atom": "V108", "spin": 1.76}], "unpaired_electrons_tried_in_either_method": [0, 2], "starts": {"HSE06": 1, "r²SCAN": 9}, "largest_force_ev_per_angstrom": 0.039}, {"charge": "−1", "unpaired_electrons": 3, "carriers": "on or beside the defect", "formation_energy_in_r2scan_ev": 4.82, "correction_included_in_hse06_ev": 0.1, "bonds_of_the_added_V": "N at 1.88, N at 1.97, N at 2.10, N at 2.14 Å", "atoms_with_most_spin": [{"atom": "V108", "spin": 2.4}], "other_minima": [{"uncorrected_energy_over_this_in_hse06_ev": -0.17, "unpaired_electrons": 1, "carriers": "some trapped elsewhere in the film"}, {"uncorrected_energy_over_this_in_hse06_ev": 0.13, "unpaired_electrons": 1}], "unpaired_electrons_tried_in_either_method": [1, 3], "starts": {"HSE06": 3, "r²SCAN": 12}, "largest_force_ev_per_angstrom": 0.035, "relaxed_positions_of_atoms_that_moved_over_0.15_angstrom": {"Al16": [7.89, 7.51, 7.59], "N67": [8.0, 7.0, 3.74], "N73": [9.71, 4.84, 5.91], "N75": [8.65, 8.6, 6.18], "V108": [9.24, 6.69, 5.41]}}]}